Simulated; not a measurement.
{"formula": "Li2Cd5O5", "space_group": "C2/m", "property": "relaxed structure and formation energy", "method": {"name": "r²SCAN", "program": "dft", "known_error": "On oxides and halides in our tests, it missed measured formation enthalpies by 0.07 eV per atom and volumes by 1% on average. Its competing phases and elements may have used any of our builds. Put on one zero, their energies agreed within 0.13 meV per atom in nine of ten, but about one magnetic run in fifty ended in another state."}, "notes": ["A learned potential took the relaxation's first steps, and DFT finished it. No distortion of lower symmetry was looked for, except any that an order of spins or orbitals brings, so the crystal may be unstable against one.", "The hull is built from a list of measured and predicted phases of these elements, in the same method. Most of those were relaxed by a learned potential and then loosely by DFT, which in a few left the potential's cell as it was.", "The states at the Fermi level are averaged over about 0.1 eV.", "A label such as Cd1 counts that element's sites, in the structure's order.", "The formation energy is relative to bcc Li, hcp Cd and O₂ molecules.", "Our list of phases has no other structure of this formula, so none was compared."], "values": {"formation_energy_eV_per_atom": -1.286, "energy_above_hull_meV_per_atom": 48, "cohesive_energy_eV_per_atom": 3.18, "band_gap_eV": 0.0, "states_at_fermi_level_per_eV_per_atom": 0.04, "unenhanced_sommerfeld_coefficient_mJ_per_K2_per_mol_of_atoms": 0.09, "density_g_per_cm3": 6.79, "volume_Å3_per_atom": 13.37, "magnetic_order": "none", "dimensions_of_bonding": 3, "is_polar": false, "nearest_neighbours_Å": {"Li–O": 2.03, "Cd–O": 2.24}, "neighbours": {"Li": "4 O (1 at 2.03, 1 at 2.04 and 2 at 2.06 Å) [LiO₄, with angles of 101, 103, 104 and 139°]", "Cd1": "6 O (2 at 2.24 and 4 at 2.39 Å) [CdO₆ octahedron, angles 86 to 94°]", "Cd2": "3 O (1 at 2.27 and 2 at 2.32 Å) and 2 Cd at 2.84 Å [CdO₃, with angles of 88 and 89°]", "Cd3": "5 O (2 at 2.27, 2 at 2.31 and 1 at 2.49 Å) [CdO₅ square pyramid]", "O1": "2 Li at 2.04 Å (180° apart) and 4 Cd at 2.32 Å", "O2": "2 Li at 2.06 Å and 4 Cd (1 at 2.24, 1 at 2.27 and 2 at 2.31 Å)", "O3": "1 Li at 2.03 Å and 5 Cd (2 at 2.27, 2 at 2.39 and 1 at 2.49 Å)"}, "shortest_distances_of_other_pairs_Å": {"Li–Cd": 2.9, "Li–Li": 3.24}, "lowest_mixture_of_other_formulas": [{"formula": "CdO", "space_group": "Fm-3m", "share_of_atoms": 0.5, "formation_energy_eV_per_atom": -1.257, "structure_is_from": "the Materials Project"}, {"formula": "Li2CdO2", "space_group": "P-3m1", "share_of_atoms": 0.417, "formation_energy_eV_per_atom": -1.693, "structure_is_from": "OQMD"}, {"formula": "Cd", "share_of_atoms": 0.083}], "energy_above_that_mixture_meV_per_atom": 48}, "structure": {"cell": {"a": 11.113, "b": 3.244, "c": 8.905, "beta": 92.13}, "sites": [["Li", "4i", 0.4918, 0, 0.2713], ["Cd", "2a", 0, 0, 0], ["Cd", "4i", 0.1465, 0, 0.4734], ["Cd", "4i", 0.267, 0, 0.8439], ["O", "2d", 0, 0.5, 0.5], ["O", "4i", 0.0979, 0, 0.2242], ["O", "4i", 0.3667, 0, 0.0986]], "relaxed_in": "r²SCAN", "before_relaxation": {"source": "a calculated one from the Alexandria database", "space_group": "C2/m", "cell": {"a": 11.288, "b": 3.296, "c": 9.084, "beta": 92.34}, "sites": [["Li", "4i", 0.4928, 0, 0.2706], ["Cd", "2a", 0, 0, 0], ["Cd", "4i", 0.1463, 0, 0.4729], ["Cd", "4i", 0.2667, 0, 0.8453], ["O", "2d", 0, 0.5, 0.5], ["O", "4i", 0.0994, 0, 0.2236], ["O", "4i", 0.3675, 0, 0.0999]]}}, "notes_on_the_results": {"notes": ["Through its 4 O, Li shares edges with 5 Cd, and corners with 3 Li (Li–O–Li 104 to 180°) and 7 Cd. Through its 6 O, Cd1 shares edges with 4 Li and 8 Cd, and corners with 6 Cd (Cd–O–Cd 165 to 171°). Through its 3 O, Cd2 shares edges with 2 Li and 1 Cd, and corners with 2 Li and 7 Cd (Cd–O–Cd 89 to 180°). Through its 5 O, Cd3 shares edges with 1 Li and 7 Cd, and corners with 5 Li and 4 Cd (Cd–O–Cd 97 to 171°).", "The relaxed crystal is itself among the listed phases, one from Alexandria.", "No lower state came from starting with parallel spins.", "It has no gap, as the valence and conduction bands overlap, by at least 0.69 eV."]}, "run_times": {"relaxation_and_ground_state": ["The learned potential PET-MAD, first guess at the structure, which DFT may not use (12 atoms): 13 s on 4 vCPUs (Intel Xeon).", "r²SCAN single point, 5 runs (12 atoms): from 8 s (192 k-points, light settings) to 26 s (192 k-points, spin-polarised, light settings) on 4 vCPUs, summing to 88 s.", "r²SCAN relaxation (12 atoms, 288 k-points, 6 steps): 39 s on 4 vCPUs (Intel Xeon).", "r²SCAN single point with band energies, 3 runs (12 atoms, 288 k-points): from 11 s (bands at 30 k-points) to 43 s (bands at 348 k-points) on 4 vCPUs, summing to 70 s.", "r²SCAN single point with band energies (12 atoms, 288 k-points, bands at 1,295 k-points): 4 s on one H100 GPU.", "Together these used 14 vCPU-minutes and 4 s of an H100."]}}